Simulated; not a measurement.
{"formula": "CaLaSn4", "space_group": "Cmcm", "property": "electric field gradients and quadrupole couplings", "method": {"name": "r²SCAN", "program": "dft", "known_error": "In our tests on 74 crystals, 83 quadrupole couplings of various elements lay typically 10% from the measured ones, and within 25% four times in five, though small ones can be far off."}, "notes": ["The gradients are for atoms at rest. Vzz is the tensor's principal value of largest size. A coupling is the size of eQVzz/h, for the isotope's tabulated quadrupole moment Q (Stone, IAEA, INDC(NDS)-0833, 2021). A site's number counts its element's sites in the structure's order.", "Spin–orbit coupling is left out, which can move the gradients at and beside Sn. In our tests it moved some heavy elements' by next to nothing, and Bi's in Bi₂Se₃ by over half."], "caution": "Some of these results are doubtful; see the notes after them.", "values": {"sites": {"Ca": {"Vzz_1e21_V_per_m2": 0.66, "asymmetry": 0.71, "isotope": "43Ca", "quadrupole_coupling_size_MHz": 0.654, "highest_NQR_line_MHz": 0.133}, "La": {"Vzz_1e21_V_per_m2": 3.23, "asymmetry": 0.44, "Vzz_axis": "along b (towards a neighbouring Sn)", "isotope": "139La", "quadrupole_coupling_size_MHz": 16.1, "highest_NQR_line_MHz": 3.38}, "Sn1": {"Vzz_1e21_V_per_m2": 17.2, "asymmetry": 0.54}, "Sn2": {"Vzz_1e21_V_per_m2": 17.9, "asymmetry": 0.14}, "Sn3": {"Vzz_1e21_V_per_m2": 6.6, "asymmetry": 0.77}}}, "structure": {"cell": {"a": 4.88, "b": 21.511, "c": 6.741}, "sites": [["Ca", "4c", 0, 0.2719, 0.25], ["La", "4c", 0, 0.5762, 0.25], ["Sn", "4a", 0, 0, 0], ["Sn", "4c", 0, 0.4217, 0.25], ["Sn", "8f", 0, 0.1508, 0.526]], "relaxed_in": "r²SCAN", "starting_structure": "a calculated one from the Alexandria database"}, "ground_state": {"method": "r²SCAN", "program": "dft", "energy_above_hull_meV_per_atom": 81, "magnetic_order": "none"}, "notes_on_the_results": {"notes": ["At Ca, Sn1, Sn2 and Sn3, a coarser mesh of k-points may change the gradient by up to a quarter, or by 0.04 × 10²¹ V/m² where it is small."]}, "run_times": {"this_property": ["r²SCAN single point with electric field gradients, 2 runs (12 atoms): 11 s (280 k-points) and 16 s (560 k-points) on 16 vCPUs (AMD EPYC)."]}}